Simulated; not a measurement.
{"formula": "ThCr2Si2", "space_group": "I4/mmm", "property": "altermagnetism and spin splitting", "method": {"name": "r²SCAN", "program": "dft", "known_error": "Its classing of a given order agreed with a second analysis for all 137 antiferromagnets in our tests, so it is as sure as the calculated order and structure."}, "notes": ["In the calculated order, spins are opposed in all of the Cr–Cr pairs at 2.93 Å and in none at 4.14 Å. The real crystal's pattern can be another.", "The values leave out spin–orbit coupling.", "The remaining notes are on the crystal's structure and ground state.", "r²SCAN can give a metal moments that are too large, or that the real one lacks, and can choose the wrong order.", "r²SCAN's large moments on Cr made several metals' volumes over 5% too large in our tests."], "structure": {"cell": {"a": 4.141, "c": 10.472}, "sites": [["Th", "2a", 0, 0, 0], ["Cr", "4d", 0, 0.5, 0.25], ["Si", "4e", 0, 0, 0.3845]], "relaxed_in": "r²SCAN", "starting_structure": "a calculated one from the Materials Project"}, "values": {"is_altermagnet": false, "largest_spin_moment_within_a_sphere_μB": 3.01}, "measured": ["Measured: ordered moment 1.2 μB (for Cr, give or take 0.15, at 1.5 K, by neutron diffraction, on a powder)."], "ground_state": {"method": "r²SCAN", "program": "dft", "energy_above_hull_meV_per_atom": 0, "magnetic_order": "antiferromagnetic"}, "notes_on_the_results": {"notes": ["It isn't an altermagnet, since an inversion takes one spin's atoms to the other's, which makes the two spins' bands the same at every k-point. None of the orders that were searched is one."]}}